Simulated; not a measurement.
{"formula": "Y2VCo16", "space_group": "R3m", "property": "magnetocrystalline anisotropy and orbital moments", "method": {"name": "r²SCAN with spin–orbit coupling, in the projected form, by second variation, summed by tetrahedra, without the spins' canting", "program": "dft", "known_error": "On 20 ferromagnetic metals in our tests, given their measured structures and orders, it had the measured easy direction for 16 and the anisotropy constant within a factor of two for 10, but another order can reverse its sign. r²SCAN has no unique form for spins that can tilt. On 60 random magnets with small cells, in the DFT code but with smearing, older PAW data and coarser k-meshes, the spin–orbit part in its multicollinear form, which we trust less, differed from the projected form's by a median of 21%, and had the other sign for 6."}, "notes": ["The anisotropy field is 2K/M, the magnetic hardness is √(K/μ₀M²), and the bound on the energy product is for a coercivity as large as that field.", "The anisotropy is for 0 K, and includes the dipolar energy. We haven't tested the orbital moments against measurements.", "The remaining notes are on the crystal's structure and ground state.", "r²SCAN puts the magnetic metals Cr, Fe and Co too low in energy beside many of their compounds, so one that has been made can seem unstable, most of all where that element is among its competing phases.", "r²SCAN can give a metal moments that are too large, or that the real one lacks, and can choose the wrong order."], "structure": {"cell": {"a": 8.28, "c": 12.199}, "sites": [["Y", "3a", 0, 0, 0], ["Y", "3a", 0, 0, 0.3084], ["V", "3a", 0, 0, 0.5661], ["Co", "3a", 0, 0, 0.7521], ["Co", "9b", 0.1647, 0.8353, 0.8317], ["Co", "9b", 0.1676, 0.8324, 0.1476], ["Co", "9b", 0.1675, 0.8325, 0.4905], ["Co", "18c", 0.0363, 0.3702, 0.3257]], "relaxed_in": "r²SCAN", "starting_structure": "a guess, made by putting other elements into another crystal's structure, and relaxing or resizing it with learned potentials"}, "values": {"anisotropy_constant_MJ_per_m3": 0.59, "anisotropy_energy_meV_per_magnetic_atom": 0.052, "easy_axis": "c", "direction_is_clear_of_the_k_point_error": true, "anisotropy_field_T": 1.2, "magnetic_hardness_parameter": 0.72, "bound_on_the_energy_product_kJ_per_m3": 282, "spin_magnetisation_T": 1.19, "orbital_moments_μB": {"spins along c": {"Y1": -0.023, "Y2": -0.022, "V": -0.009, "Co1": 0.054, "Co2": 0.09, "Co3": 0.089, "Co4": 0.071, "Co5": 0.089}, "spins along a": {"Y1": -0.021, "Y2": -0.021, "V": -0.036, "Co1": 0.082, "Co2": 0.09, "Co3": 0.092, "Co4": 0.075, "Co5": 0.084}}}, "ground_state": {"method": "r²SCAN", "program": "dft", "energy_above_hull_meV_per_atom": 10, "magnetic_order": "ferrimagnetic"}, "notes_on_the_results": {"notes": ["In the calculated order, spins are opposed in all of the Co1–V pairs at 2.27 Å and in none of the Co2–Co4 pairs at 2.37 Å. An element's sites are numbered as they come in the structure. The real crystal's pattern can be another.", "Spin–orbit coupling is added to the collinear state by second variation. In r²SCAN the spin moments within atomic spheres are Y1 −0.26, Y2 −0.24, V −1.31, Co1 1.75, Co2 1.91, Co3 1.84, Co4 1.80, Co5 1.87 μB. The magnetic atoms are taken to be those of V, Co1, Co2, Co3, Co4 and Co5.", "The easy axis is c. Spins at right angles to it, along a, cost 0.052 meV per magnetic atom more, so K = 0.59 MJ/m³, to within about 0.08 from the k-points and how they are summed.", "In meV per magnetic atom, the energy along a less that along c is made of +0.0297 from spin–orbit coupling in second variation with smearing, +0.0139 from removing the smearing and +0.0082 from the dipolar fields between the atoms (without a sample's shape). Half the change in each element's spin–orbit energy is Y +0.0003, V −0.0079, Co +0.0375. That splits what two elements cause together equally between them, and would add up to the first part if second order were exact.", "Orbital moments are means over a site's atoms, projected on orthogonalised (Löwdin) atomic orbitals, in second variation, and positive where parallel to the atom's spin.", "The dipolar part is summed over the spin density of the run without spin–orbit coupling. It leaves out each atom's field on itself, taking an atom to be all the points that lie nearest to it.", "In its projected form, r²SCAN sees the spin density only along the direction that is being tested, so a tilt of the spins away from that direction has no exchange field. Symmetry lets the spins cant when they lie along some of these directions. The projected form leaves out the energy of that canting, which can exceed the whole anisotropy, and reverse its sign.", "The finest k-mesh has 4,725 points. The directions' energies are summed on it by tetrahedra, which have no smearing but converge more slowly with the k-mesh. The density, the spin and orbital moments and the elements' shares have a Gaussian smearing of 0.1 eV. The PAW data and the cutoff, of 561 eV, are the defaults of the DFT code."]}, "run_times": {"this_property": ["r²SCAN single point (19 atoms, 175 k-points, spin-polarised): 2.1 min on 8 vCPUs (Intel Xeon).", "NumPy and SciPy, dipolar sum over the spin density: 17 s on 8 vCPUs (Intel Xeon).", "r²SCAN single point with force-theorem magnetic anisotropy, continued from the converged state, 2 runs (19 atoms, 175 k-points, spin-polarised): 12 min (1,400-point k-mesh for the non-self-consistent bands) and 24 min (4,725-point k-mesh for the non-self-consistent bands) on 8 vCPUs (Intel Xeon).", "Together these used 5.1 vCPU-hours."]}}